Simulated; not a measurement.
{"formula": "Na2Mg2Fe2(SO4)3(SeO4)3", "space_group": "R3", "property": "magnetic ground state among collinear orders", "method": {"name": "r²SCAN+U (U = 2.5 eV on Fe)", "program": "dft", "known_error": "On oxides and halides with a U in our tests, it told rightly whether a magnet has a net moment or is an antiferromagnet in 158 of 184, missed measured ordered moments by 0.3 μB on average, and gave an order to 10 of 11 that really have none. Its competing phases and elements may have used any of our builds. Put on one zero, their energies agreed within 0.13 meV per atom in nine of ten, but about one magnetic run in fifty ended in another state."}, "notes": ["The moments are spins alone, and a site's is that within a sphere whose radius is about 0.4 of its atom's shortest bond.", "A label such as Fe1 counts that element's sites, in the structure's order.", "In our tests on oxides, the gap in r²SCAN with a U missed measured ones by 0.5 eV on average, and was about as often too wide as too narrow."], "caution": "Some of these results are doubtful; see the notes after them.", "structure": {"cell": {"a": 8.654, "c": 22.339}, "sites": [["Na", "3a", 0, 0, 0.0007], ["Na", "3a", 0, 0, 0.4967], ["Mg", "3a", 0, 0, 0.1482], ["Mg", "3a", 0, 0, 0.8573], ["Fe", "3a", 0, 0, 0.3489], ["Fe", "3a", 0, 0, 0.6412], ["Se", "9b", 0.0424, 0.667, 0.4154], ["S", "9b", 0.0027, 0.2944, 0.2491], ["O", "9b", -0.0007, 0.8062, 0.6856], ["O", "9b", 0.0102, 0.2022, 0.3042], ["O", "9b", 0.0212, 0.2088, 0.1957], ["O", "9b", 0.0374, 0.2043, 0.9168], ["O", "9b", 0.1549, 0.4817, 0.2496], ["O", "9b", 0.1733, 0.6924, 0.0767], ["O", "9b", 0.1725, 0.7262, 0.4734], ["O", "9b", 0.1981, 0.7326, 0.7526]], "relaxed_in": "r²SCAN+U (U = 2.5 eV on Fe)", "starting_structure": "a calculated one from the Materials Project"}, "values": {"magnetic_order": "ferrimagnetic", "kind_of_order_is_decided_in_this_method": true, "net_moment_μB_per_formula_unit": 0.0, "site_moments_μB": {"Fe1": 4.05, "Fe2": -4.02, "O1": -0.08, "O2": 0.07, "O5": -0.05, "O6": 0.05}, "list_of_orders": [{"order": "spins opposed in all of the Fe1–Fe2 pairs at 5.08 Å and none at 6.53 Å", "energy_meV_per_magnetic_atom": -1.8}, {"order": "the ground state's order (spins opposed in all of the Fe1–Fe2 pairs at 5.08 Å and all at 6.53 Å)", "energy_meV_per_magnetic_atom": -1.8}, {"order": "spins opposed in 2/3 of the Fe1–Fe2 pairs at 5.08 Å and none at 6.53 Å", "energy_meV_per_magnetic_atom": -1.2}, {"order": "spins opposed in 2/3 of the Fe1–Fe2 pairs at 5.08 Å and all at 6.53 Å", "energy_meV_per_magnetic_atom": -1.2}, {"order": "parallel spins", "energy_meV_per_magnetic_atom": 0}]}, "ground_state": {"method": "r²SCAN+U", "program": "dft", "energy_above_hull_meV_per_atom": 5}, "notes_on_the_results": {"notes": ["By their coarse meshes of k-points, the list's energies can be several meV off.", "Its opposed Fe moments are equal, as in an antiferromagnet, and it counts as ferrimagnetic only because no symmetry relates their sites. Spins are opposed in all of the Fe1–Fe2 pairs at 5.08 Å and in all at 6.53 Å.", "This is the lowest state found from nine collinear starts. The list's distances and energies, per Fe, are from rougher runs with fewer k-points, on the structure relaxed from parallel spins. With the full k-points, and relaxed only where that promised a gain, this state lies 1.8 meV per Fe below parallel spins. Relaxing this order promised next to no gain, so its structure is the one to which the parallel start relaxed. The list leaves out further states, from −0.6 up."]}}